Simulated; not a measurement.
{"title": "H* + H* → H₂(g), with one atom from each of two neighbouring top atoms that aren't dimerised (SiH–H and SiH–H) on H-covered Ge(001)-2×1, with its top layer of Si", "sort": "recombinative desorption", "process": "epitaxy on Ge from the vapour, or its doping, pretreatment or contamination", "equation": "H* + H* → H₂(g)", "surface": "H-covered Ge(001)-2×1, with its top layer of Si: rows of dimers, of which one in eight is opened into two units like those of the dihydride. Each dangling bond bears H. The site is two neighbouring top atoms that aren't dimerised (Si and Si), which each bear H. Each also has an outer H. In this step one atom leaves each of the two, so that they can dimerise. Both can instead leave one of them, which for H₂ on Si has a far lower barrier, so this needn't be the face's own. In the equation, * marks a group on the surface.", "series": [{"series": "recombinative desorption, as the top layers change (reaction: H* + H* → H₂(g); crystal: Ge; face: (001)-2×1; cover of the other sites: H; site: two neighbouring top atoms that aren't dimerised)", "what_changes": "the top layers", "here": "with its top layer of Si, with one atom from each of two neighbouring top atoms that aren't dimerised (SiH–H and SiH–H)"}, {"series": "recombinative desorption, as the site changes (reaction: H* + H* → H₂(g); crystal: Ge; face: (001)-2×1; cover of the other sites: H; top layers: with its top layer of Si)", "what_changes": "the site", "here": "with one atom from each of two neighbouring top atoms that aren't dimerised (SiH–H and SiH–H)"}, {"series": "recombinative desorption, as the reaction changes (crystal: Ge; face: (001)-2×1; cover of the other sites: H; site: two neighbouring top atoms that aren't dimerised; top layers: with its top layer of Si)", "what_changes": "the reaction", "here": "H* + H* → H₂(g), with one atom from each of two neighbouring top atoms that aren't dimerised (SiH–H and SiH–H)"}], "method": {"slab": "The slab has 7 atomic layers, and was built at the bulk's r²SCAN+rVV10 lattice constants. Its lowest two layers are held, as is the underside's ending of H. The top's reconstruction and cover were chosen, and weren't tested against others. For this record DFT relaxed all but the 64 held atoms of the slab's 162 (Ge₉₆Si₁₆H₅₀), in a periodic cell of 16.00 by 16.00 Å at 90° (2.56 nm²) that is 27.5 Å high.", "dft": "Plane-wave PAW DFT in our DFT code, with a cutoff of 510 eV (around which the plane waves fade out), the single k-point (0.25, 0.25), Gaussian smearing of 0.02 eV and a dipole correction. Each gas is one molecule in a box, at the same cutoff. Structures were converged on r²SCAN+rVV10's own forces, to 0.03 eV/Å unless a doubt says otherwise, by our optimiser, in which a learned potential only chooses the next point. Each energy is then a single point with a search for lower electronic states, magnetic ones included. The values in HSE06-D3(BJ), rev-vdW-DF2, RPBE and ωB97M-V are such single points on r²SCAN+rVV10's structures, and not those methods' own minima or saddles. RPBE has no dispersion term, so can put a state that dispersion binds, as it does a large adsorbed molecule, far too high.", "search": "Paths were searched with the potential PET-MAD (PET-MAD-S 1.6, learned from r²SCAN without spin), with D3(BJ) added. From 1 choice of reacting atoms it relaxed 95 poses with the bonds half made, tried to climb from 2 of them to saddles, and drove the bonds from 10 other starts, and found 11 paths, repeats included. 2 of the lowest paths were then tried in DFT. The record gives one that runs downhill from the gas if there is one, and otherwise the lowest, preferring those without side reactions. Each saddle has a negative curvature in DFT, and was followed down on both sides. A lower path, or another reaction altogether, may exist.", "zero_point_terms": "They are harmonic, from the vibrations of 10 atoms at and around the reacting bonds, with all the others held. Each is for r²SCAN+rVV10's own states, and needn't suit a method whose value is between others."}, "known_errors": ["This sort of step missed our check against measurements. Against 6 measured barriers to the desorption of H₂ from Si, Ge and diamond, and of HCl and HBr from Ge, with zero-point terms added and the lowest of our mechanisms for each, r²SCAN+rVV10 was off by 0.33 eV on average (15% of their mean size), and too high in 4. On the same structures the error was 0.34 eV (15%) in HSE06-D3(BJ), 0.43 eV (19%) in rev-vdW-DF2, 0.49 eV (21%) in RPBE. Of 8 differences over 0.3 eV between those cases, r²SCAN+rVV10 had the right sign in 8, and was off by 0.63 eV (39%) on average. Most of the references rest on desorption peaks with an assumed prefactor, and are uncertain by about 15%. The largest misses, on diamond, are each for one mechanism. ", "In 94 random steps of this kind, a second search with two to four times the tries found a path more than 0.1 eV lower, or one with no barrier, in 6, where barriers averaged 1.0 eV. Six slower ones hadn't ended, and neither search can find a mechanism that wasn't among its routes.", "On our structures, mostly of non-metals, VASP's single points repeated 133 of r²SCAN+rVV10's barriers to 0.008 eV on average (1% of their mean size), and 159 reaction energies to 0.012 eV (1%). A finer k-mesh moved such values by under 0.01 eV on average (under 1%), and by 0.17 eV at most.", "Energies are electronic ones, extrapolated to no smearing, with no zero-point, thermal or entropy terms and no spin–orbit coupling. They hold for this slab and coverage, and the slab's size wasn't varied for this case."], "reacting_bonds": {"site_and_mechanism": "the two groups join and leave", "bonds_to_form": ["H161–H162"], "bonds_to_break": ["Si11–H161", "Si12–H162"], "pairs_that_the_search_drew_together": ["Si11–Si12"]}, "outcome": "One saddle was found on the path.", "values": [{"quantity": "barrier", "definition": "The energy of the saddle less that of the surface before the step.", "eV": {"r²SCAN+rVV10": 2.7, "HSE06-D3(BJ)": 2.69, "rev-vdW-DF2": 2.56, "RPBE": 2.55, "ωB97M-V": 3.14}, "agreement": "The slab's 4 methods with dispersion span 0.58 eV, or 21% of r²SCAN+rVV10's value.", "zero_point_term_to_add_eV": {"r²SCAN+rVV10": -0.16}}, {"quantity": "reverse barrier", "definition": "The energy of the saddle less that of the path's end.", "eV": {"r²SCAN+rVV10": 2.45, "HSE06-D3(BJ)": 2.44, "rev-vdW-DF2": 2.4, "RPBE": 2.59, "ωB97M-V": 2.75}, "agreement": "The slab's 4 methods with dispersion span 0.35 eV, or 14% of r²SCAN+rVV10's value.", "zero_point_term_to_add_eV": {"r²SCAN+rVV10": -0.05}}, {"quantity": "reaction energy", "definition": "The energy of the products apart less that of the surface before the step. It's negative where the step releases energy. The surface after was relaxed from this path's end, and may not be in its lowest form.", "eV": {"r²SCAN+rVV10": 0.25, "HSE06-D3(BJ)": 0.28, "rev-vdW-DF2": 0.18, "RPBE": -0.03, "ωB97M-V": 0.41}, "agreement": "The slab's 4 methods with dispersion agree on the sign, and span 0.23 eV, or 92% of r²SCAN+rVV10's value.", "zero_point_term_to_add_eV": {"r²SCAN+rVV10": -0.14}}, {"quantity": "reaction energy before anything leaves", "definition": "The energy of the path's end less that of the surface before the step.", "eV": {"r²SCAN+rVV10": 0.25, "HSE06-D3(BJ)": 0.25, "rev-vdW-DF2": 0.16, "RPBE": -0.03, "ωB97M-V": 0.39}, "agreement": "The slab's 4 methods with dispersion agree on the sign, and span 0.23 eV, or 92% of r²SCAN+rVV10's value.", "zero_point_term_to_add_eV": {"r²SCAN+rVV10": -0.11}}, {"quantity": "desorption energy of what leaves", "definition": "The energy of the products apart less that of the path's end. It includes the surface's relaxation afterwards, and no barrier to it was searched for.", "eV": {"r²SCAN+rVV10": 0.01, "HSE06-D3(BJ)": 0.02, "rev-vdW-DF2": 0.02, "RPBE": 0.01, "ωB97M-V": 0.02}, "agreement": "The slab's 4 methods with dispersion agree on the sign, and span 0.01 eV.", "zero_point_term_to_add_eV": {"r²SCAN+rVV10": -0.03}}], "rate_constants": {"about": "log₁₀ of rates in s⁻¹ over one saddle at one site, by harmonic transition-state theory. Each takes its method's energies, and r²SCAN+rVV10's quantum vibrations of the atoms that the zero-point terms cover, with those under 50 cm⁻¹ raised to that. The spread is that of the methods with dispersion. It isn't the whole error, since tunnelling, other paths, anharmonic motion and the other atoms' entropy are left out. None is given where a barrier is too low for the theory, or from a molecule that the method binds by under 3kT. They haven't been checked against measurements, and aren't rates of growth or etching.", "tables": [{"of": "From the surface before the step over the saddle.", "rates": [{"celsius": 300, "log10_per_second": {"r²SCAN+rVV10": -7.8, "HSE06-D3(BJ)": -7.8, "rev-vdW-DF2": -6.6, "RPBE": -6.5, "ωB97M-V": -11.7}, "spread_in_decades": 5.1}, {"celsius": 400, "log10_per_second": {"r²SCAN+rVV10": -4.3, "HSE06-D3(BJ)": -4.3, "rev-vdW-DF2": -3.3, "RPBE": -3.2, "ωB97M-V": -7.6}, "spread_in_decades": 4.3}, {"celsius": 500, "log10_per_second": {"r²SCAN+rVV10": -1.7, "HSE06-D3(BJ)": -1.7, "rev-vdW-DF2": -0.8, "RPBE": -0.8, "ωB97M-V": -4.6}, "spread_in_decades": 3.8}]}]}, "states": {"about": "All of these are r²SCAN+rVV10's, unless a key names another method. An atom's number is its place in the cell, and a bonded neighbour is any atom within about 1.3 times the sum of the covalent radii, which at a saddle can be a mere contact. Energies count from the surface before the step, with any arriving gas far away. An imaginary wavenumber is from DFT's curvature along a direction that the optimiser's model gave, so its size is a lower limit. Stiff vibrations are the harmonic ones above 1300 cm⁻¹, of the atoms around the reacting bonds alone. Bader's charges are left out where their basins were doubtful, and on a slab with covalent bonds between like atoms, where their signs can mislead. Löwdin's are on another scale, and are too positive by the electrons that their orbitals miss, as their mean shows. Atoms' moments are Hirshfeld's. A slab's gap and edges are those of the whole thin slab at its k-points, surface states and underside included, so they aren't the material's own. Those points omit Γ, so they can overstate even the slab's gap, and serve only to compare states. Where a molecule has no bound empty level, its LUMO is a state of its box. The dipole is the whole cell's, and is positive where its positive end is on top.", "in_order": [{"state": "the surface before the step", "is": "a minimum", "energy_eV": 0.0, "lengths_Å": {"H161–H162": 2.31, "Si11–H161": 1.49, "Si12–H162": 1.49, "Si11–Si12": 4.21}, "stiff_vibrations_per_cm": [2156, 2157, 2187, 2203], "bonded_neighbours_Å": {"Si11": "H161 1.49, H145 1.49, Ge23 2.41, Ge27 2.41", "Si12": "H162 1.49, H146 1.49, Ge24 2.41, Ge28 2.41", "H161": "Si11 1.49", "H162": "Si12 1.49"}, "loewdin_charges_e": {"Si11": 0.31, "Si12": 0.31, "H161": -0.06, "H162": -0.06, "mean of all atoms": 0.03}, "gap_eV": {"r²SCAN+rVV10": 1.67, "HSE06-D3(BJ)": 2.08}, "band_edges_from_the_vacuum_eV": {"r²SCAN+rVV10": {"highest_filled": -5.11, "lowest_empty": -3.44}, "HSE06-D3(BJ)": {"highest_filled": -5.3, "lowest_empty": -3.23}}, "dipole_e_Å": 0.2}, {"state": "the path's start", "is": "a minimum", "energy_eV": 0.0, "lengths_Å": {"H161–H162": 2.3, "Si11–H161": 1.49, "Si12–H162": 1.49, "Si11–Si12": 4.21}}, {"state": "the saddle", "is": "a saddle", "energy_eV": 2.7, "lengths_Å": {"H161–H162": 0.77, "Si11–H161": 2.56, "Si12–H162": 2.53, "Si11–Si12": 4.34}, "angles_deg": {"Si11–H161–H162": 131, "Si12–H162–H161": 138}, "imaginary_wavenumber_per_cm": 366, "stiff_vibrations_per_cm": [2100, 2103, 3815], "bonded_neighbours_Å": {"Si11": "H145 1.50, Ge23 2.40, Ge27 2.40", "Si12": "H146 1.50, Ge28 2.40, Ge24 2.40", "H161": "H162 0.77", "H162": "H161 0.77"}, "loewdin_charges_e": {"Si11": 0.17, "Si12": 0.17, "H161": 0.02, "H162": 0.01, "mean of all atoms": 0.03}, "moments_muB": {"cell": 0.0, "Si11": -0.55, "Si12": 0.55}, "gap_eV": {"r²SCAN+rVV10": 1.27, "HSE06-D3(BJ)": 1.56}, "dipole_e_Å": 0.18}, {"state": "the path's end", "is": "a minimum", "energy_eV": 0.25, "lengths_Å": {"H161–H162": 0.74, "Si11–H161": 4.77, "Si12–H162": 4.69, "Si11–Si12": 2.41}, "stiff_vibrations_per_cm": [2152, 2160, 4426], "bonded_neighbours_Å": {"Si11": "H145 1.49, Si12 2.41, Ge27 2.42, Ge23 2.42", "Si12": "H146 1.49, Si11 2.41, Ge24 2.42, Ge28 2.42", "H161": "H162 0.74", "H162": "H161 0.74"}, "loewdin_charges_e": {"Si11": 0.19, "Si12": 0.19, "H161": 0.04, "H162": 0.04, "mean of all atoms": 0.03}, "gap_eV": {"r²SCAN+rVV10": 1.62, "HSE06-D3(BJ)": 2.03}, "dipole_e_Å": 0.2}, {"state": "the surface after the step", "is": "a minimum", "lengths_Å": {"Si11–Si12": 2.41}, "stiff_vibrations_per_cm": [2150, 2158], "bonded_neighbours_Å": {"Si11": "H145 1.49, Si12 2.41, Ge23 2.42, Ge27 2.42", "Si12": "H146 1.49, Si11 2.41, Ge24 2.42, Ge28 2.42"}, "loewdin_charges_e": {"Si11": 0.19, "Si12": 0.19, "mean of all atoms": 0.03}, "gap_eV": {"r²SCAN+rVV10": 1.62, "HSE06-D3(BJ)": 2.03}, "band_edges_from_the_vacuum_eV": {"r²SCAN+rVV10": {"highest_filled": -5.11, "lowest_empty": -3.49}, "HSE06-D3(BJ)": {"highest_filled": -5.3, "lowest_empty": -3.27}}, "dipole_e_Å": 0.2}, {"state": "the leaving gas", "is": "a molecule of H₂", "lengths_Å": {"H161–H162": 0.74}, "stiff_vibrations_per_cm": [4432], "bonded_neighbours_Å": {"H161": "H162 0.74", "H162": "H161 0.74"}, "loewdin_charges_e": {"H161": 0.04, "H162": 0.04, "mean of all atoms": 0.04}, "homo_lumo_gap_eV": {"r²SCAN+rVV10": 10.91, "HSE06-D3(BJ)": 11.49}}]}, "structures": {"about": "Positions in Å of the reacting groups and the atoms that hold them, with the vacuum along +z. The slab is periodic in its plane, so two bonded atoms may be printed a cell apart. The minima and saddles are r²SCAN+rVV10's.", "the path's start": "Si11 7.90 8.00 15.40; Si12 12.11 8.00 15.40; Ge23 8.08 5.99 14.08; Ge24 11.92 5.99 14.08; Ge27 8.08 10.01 14.08; Ge28 11.92 10.01 14.08; H145 6.52 8.00 15.99; H146 13.48 8.00 15.98; H161 8.86 8.00 16.54; H162 11.16 8.00 16.54", "the saddle": "Si11 7.83 8.00 15.36; Si12 12.17 8.00 15.38; Ge23 8.08 5.98 14.09; Ge24 11.92 5.99 14.09; Ge27 8.08 10.02 14.09; Ge28 11.92 10.01 14.09; H145 6.41 8.00 15.87; H146 13.59 8.00 15.86; H161 9.61 8.01 17.20; H162 10.38 8.01 17.17", "the path's end": "Si11 8.79 8.00 15.27; Si12 11.20 8.00 15.27; Ge23 8.14 6.00 14.08; Ge24 11.87 6.00 14.08; Ge27 8.14 10.00 14.08; Ge28 11.87 10.00 14.08; H145 8.29 8.00 16.68; H146 11.71 8.00 16.68; H161 9.84 8.02 19.93; H162 10.59 8.01 19.92"}, "run_times": ["relaxations with the learned potential PET-MAD and D3(BJ) (162 atoms): 28 s on 8 vCPUs (AMD EPYC).", "search for the step's paths with the learned potential PET-MAD and D3(BJ) (162 atoms): 606 s on 16 vCPUs (Intel Xeon).", "r²SCAN+rVV10 relaxation in our DFT code, with the learned potential PET-MAD choosing the steps, 2 runs (160 to 162 atoms): 97 to 147 s each on 16 vCPUs (AMD EPYC, Intel Xeon).", "r²SCAN+rVV10 single point in our DFT code, with a search for lower electronic states, 6 runs (160 to 162 atoms): 253 to 745 s each on 16 vCPUs (AMD EPYC, Intel Xeon).", "r²SCAN+rVV10 search for saddles and their ends in our DFT code, with the learned potential PET-MAD choosing the steps (162 atoms): 6,073 s on 16 vCPUs (Intel Xeon).", "r²SCAN+rVV10 relaxation of a molecule in our DFT code, with the learned potential PET-MAD choosing the steps (2 atoms): 44 s on 8 vCPUs (Intel Xeon).", "r²SCAN+rVV10 single point of a molecule in our DFT code, with a search for lower electronic states (2 atoms): 132 s on 8 vCPUs (Intel Xeon).", "rev-vdW-DF2 single point of a molecule in our DFT code, with a search for lower electronic states (2 atoms): 13 s on 8 vCPUs (AMD EPYC).", "RPBE single point of a molecule in our DFT code, with a search for lower electronic states (2 atoms): 9 s on 8 vCPUs (AMD EPYC).", "HSE06-D3(BJ) single point of a molecule in our DFT code, with a search for lower electronic states (2 atoms): 13 s on 8 vCPUs (AMD EPYC).", "ωB97M-V single point of a molecule in our DFT code, with a search for lower electronic states (2 atoms): 40 s on 8 vCPUs (AMD EPYC).", "rev-vdW-DF2 single point in our DFT code, with a search for lower electronic states (162 atoms): 323 s on 16 vCPUs (Intel Xeon).", "RPBE single point in our DFT code, with a search for lower electronic states (162 atoms): 163 s on 16 vCPUs (AMD EPYC).", "HSE06-D3(BJ) single point in our DFT code, with a search for lower electronic states (162 atoms): 39 s on one H100.", "ωB97M-V single point in our DFT code, with a search for lower electronic states (162 atoms): 119 s on one H100.", "rev-vdW-DF2 single points on 3 structures in our DFT code, with a search for lower electronic states (162 atoms): 566 s on 16 vCPUs (AMD EPYC).", "RPBE single points on 3 structures in our DFT code, with a search for lower electronic states (162 atoms): 772 s on 16 vCPUs (AMD EPYC).", "HSE06-D3(BJ) single points on 3 structures in our DFT code, with a search for lower electronic states (162 atoms): 108 s on one H100.", "ωB97M-V single points on 3 structures in our DFT code, with a search for lower electronic states (162 atoms): 408 s on one H100.", "r²SCAN+rVV10 force constants by finite differences in our DFT code, 4 runs (160 to 162 atoms): 1,416 to 6,140 s each on 16 vCPUs (AMD EPYC, Intel Xeon).", "r²SCAN+rVV10 force constants by finite differences in our DFT code (2 atoms): 75 s on 8 vCPUs (Intel Xeon)."]}